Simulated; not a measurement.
{"formula": "MnFe14Co", "space_group": "Cmmm", "property": "electric field gradients and quadrupole couplings", "method": {"name": "r²SCAN", "program": "dft", "known_error": "In our tests on 74 crystals, none a known magnet or with a U, 83 quadrupole couplings lay typically 10% from the measured ones, but small ones can be far off, and in four salts with nearly degenerate d orbitals Fe's Mössbauer splittings were mostly 1.6 to 3 times too large."}, "notes": ["The gradients are for atoms at rest. Vzz is the tensor's principal value of largest size. A coupling is the size of eQVzz/h, for the isotope's tabulated quadrupole moment Q (Stone, IAEA, INDC(NDS)-0833, 2021). A site's number counts its element's sites in the structure's order.", "The gradients are those of the magnetic state, whose order, uneven filling of the orbitals or slight distortion can give a site a gradient or an asymmetry that the structure's symmetry forbids. Where it makes a site's atoms differ, the largest is given. An NQR line leaves out the hyperfine field of that order, which would split it.", "The remaining notes are on the crystal's structure and ground state.", "r²SCAN puts the magnetic metals Cr, Fe and Co too low in energy beside many of their compounds, so one that has been made can seem unstable, most of all where that element is among its competing phases.", "r²SCAN can give a metal moments that are too large, or that the real one lacks, and can choose the wrong order."], "caution": "Some of these results are doubtful; see the notes after them.", "values": {"sites": {"Mn": {"Vzz_1e21_V_per_m2": 1.11, "asymmetry": 0.4, "isotope": "55Mn", "quadrupole_coupling_size_MHz": 8.86, "highest_NQR_line_MHz": 2.58}, "Fe1": {"Vzz_1e21_V_per_m2": -0.83, "asymmetry": 0.49}, "Fe2": {"Vzz_1e21_V_per_m2": 0.65, "asymmetry": 0.34}, "Fe3": {"Vzz_1e21_V_per_m2": 2.17, "asymmetry": 0.82}, "Fe4": {"Vzz_1e21_V_per_m2": -0.19, "asymmetry": 0.12}, "Fe5": {"Vzz_1e21_V_per_m2": 0.51, "asymmetry": 0.71}, "Fe6": {"Vzz_1e21_V_per_m2": 0.81, "asymmetry": 0.71}, "Co": {"Vzz_1e21_V_per_m2": 0.57, "asymmetry": 0.82, "Vzz_axis": "along b", "isotope": "59Co", "quadrupole_coupling_size_MHz": 5.81, "highest_NQR_line_MHz": 1.16}}}, "structure": {"cell": {"a": 5.767, "b": 8.129, "c": 8.106}, "sites": [["Mn", "2a", 0, 0, 0], ["Fe", "2c", 0.5, 0, 0.5], ["Fe", "2d", 0, 0, 0.5], ["Fe", "4e", 0.25, 0.25, 0], ["Fe", "4f", 0.25, 0.25, 0.5], ["Fe", "8n", 0, 0.2443, 0.2492], ["Fe", "8o", 0.2581, 0, 0.2517], ["Co", "2b", 0.5, 0, 0]], "relaxed_in": "r²SCAN", "starting_structure": "a calculated one from the Alexandria database"}, "ground_state": {"method": "r²SCAN", "program": "dft", "energy_above_hull_meV_per_atom": 41, "magnetic_order": "ferromagnetic"}, "notes_on_the_results": {"notes": ["By Löwdin's projections, Co's d orbitals hold 7.77 electrons, and dxy + dx²−y² − (dxz + dyz)/2 − dz² is +0.01, with z along the axis of Vzz. These counts move charge from anions to cations, so they compare only between sites with like neighbours, and to about 0.03 electron. A positive imbalance makes Vzz more positive, but uneven p orbitals, which aren't counted, often outweigh it.", "At Mn, Fe1, Fe2, Fe3, Fe4, Fe5 and Fe6, a coarser mesh of k-points may change the gradient by up to a quarter, or by 0.04 × 10²¹ V/m² where it is small.", "Where the asymmetry is near 1, Vzz's sign and axis say little."]}, "run_times": {"this_property": ["r²SCAN single point with electric field gradients, 2 runs (16 atoms, spin-polarised): 75 s (500 k-points) and 2.3 min (968 k-points) on 16 vCPUs (AMD EPYC).", "r²SCAN single point (16 atoms, 1,024 k-points, spin-polarised): 3.5 min on 16 vCPUs (AMD EPYC).", "Together these used 1.9 vCPU-hours."]}}